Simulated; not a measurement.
{"formula": "V2Ir3Zn", "space_group": "P4/mmm", "property": "magnetic moments under pressure", "method": {"name": "r²SCAN, from cells of slightly less and more volume with the shape and atoms relaxed, at 0 K", "program": "dft", "known_error": "In our tests of r²SCAN on three strongly magnetic metals, the net moment's fall with pressure was within 12% of the measured one in two of them, but three times too small in YFe₂, and in 29 crystals whose d ln m/d ln V was 1 or more, another meta-GGA found no magnetic order in half, and typically differed by a factor of two in the rest."}, "notes": ["The values leave out spin–orbit coupling.", "The remaining notes are on the crystal's structure and ground state.", "r²SCAN can give a metal moments that are too large, or that the real one lacks, and can choose the wrong order."], "values": {"log_moment_slope_with_log_volume": 2.91, "hydrostatic_bulk_modulus_GPa": 252}, "structure": {"cell": {"a": 2.81, "c": 10.444}, "sites": [["V", "2g", 0, 0, 0.1725], ["Ir", "1c", 0.5, 0.5, 0], ["Ir", "2h", 0.5, 0.5, 0.3286], ["Zn", "1b", 0, 0, 0.5]], "relaxed_in": "r²SCAN", "starting_structure": "a calculated one from the Alexandria database"}, "ground_state": {"method": "r²SCAN", "program": "dft", "energy_above_hull_meV_per_atom": 13, "magnetic_order": "antiferromagnetic"}, "notes_on_the_results": {"notes": ["With 2% less and more volume (steps of 0.02 in ln V), and the shape and atoms relaxed, in the same magnetic order, the pressure changes by +5.28 and −4.81 GPa, which is a bulk modulus of 252 GPa. Each 1% of volume changes a by 0.29% and c by 0.43%.", "The integral of the spin density's size, which is 0.34 μB per atom, changes by −6.31% when squeezed and by +5.33% when stretched, so d ln m/d ln V is 2.91."]}, "run_times": {"this_property": ["r²SCAN relaxation in a fixed cell, 5 runs (12 atoms, 676 k-points, spin-polarised): from 23 s (3 steps) to 31 s (4 steps) on 16 vCPUs, summing to 2.2 min."]}}